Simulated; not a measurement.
{"formula": "BaCuP", "space_group": "P-6m2", "property": "band gap", "method": {"name": "HSE06, without phonons or spin–orbit coupling, but for the values that name the coupling", "program": "dft", "known_error": "In our tests on 80 compounds of Cu or Ag, HSE06 missed the measured gap by 0.35 eV on average, and was usually too narrow."}, "values": {"band_gap_eV": 0.58, "gap_type": "indirect", "valence_top_at": "A", "conduction_bottom_at": "M", "least_direct_gap_eV": 1.25, "least_direct_gap_at": "Γ", "band_gap_with_spin_orbit_eV": 0.54}, "structure": {"cell": {"a": 4.176, "c": 4.614}, "sites": [["Ba", "1a", 0, 0, 0], ["Cu", "1d", "1/3", "2/3", 0.5], ["P", "1f", "2/3", "1/3", 0.5]], "relaxed_in": "r²SCAN", "starting_structure": "a calculated one from the Open Quantum Materials Database"}, "ground_state": {"method": "r²SCAN", "program": "dft", "energy_above_hull_meV_per_atom": 0, "band_gap_eV": 0.15, "magnetic_order": "none"}, "notes_on_the_results": {"notes": ["The gap with spin–orbit coupling is HSE06's, less the 0.04 eV that the coupling takes from the gap in r²SCAN on this structure."]}, "run_times": {"this_property": ["HSE06 single point with band energies (3 atoms, 294 k-points, bands at 5 k-points): 19 s on 16 vCPUs (AMD EPYC).", "r²SCAN+SOC single point with band energies (3 atoms, 294 k-points, with a search for the band edges over many further k-points): 21 s on 4 vCPUs (AMD EPYC).", "Together these used 6.5 vCPU-minutes.", "Of these, the runs added for a study of the band edges with spin–orbit coupling (methods run: r²SCAN+SOC) used 84 vCPU-seconds.", "A calculation may also rest on runs that weren't added for it."]}}